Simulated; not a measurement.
{"formula": "Ba5P", "space_group": "C2/m", "property": "electric field gradients and quadrupole couplings", "method": {"name": "r²SCAN", "program": "dft", "known_error": "In our tests on 74 crystals, none a known magnet or with a U, 83 quadrupole couplings lay typically 10% from the measured ones, but small ones can be far off, and in four salts with nearly degenerate d orbitals Fe's Mössbauer splittings were mostly 1.6 to 3 times too large."}, "notes": ["The gradients are for atoms at rest. Vzz is the tensor's principal value of largest size. A coupling is the size of eQVzz/h, for the isotope's tabulated quadrupole moment Q (Stone, IAEA, INDC(NDS)-0833, 2021). A site's number counts its element's sites in the structure's order.", "The gradients are those of the magnetic state, whose order, uneven filling of the orbitals or slight distortion can give a site a gradient or an asymmetry that the structure's symmetry forbids. Where it makes a site's atoms differ, the largest is given. An NQR line leaves out the hyperfine field of that order, which would split it."], "caution": "Some of these results are doubtful; see the notes after them.", "values": {"sites": {"Ba1": {"Vzz_1e21_V_per_m2": -6.85, "asymmetry": 0.57, "isotope": "137Ba", "quadrupole_coupling_size_MHz": 39.1, "highest_NQR_line_MHz": 20.6}, "Ba2": {"Vzz_1e21_V_per_m2": -4.45, "asymmetry": 0.96, "Vzz_axis": "at 39° to its shortest bond (to P)", "isotope": "137Ba", "quadrupole_coupling_size_MHz": 25.4, "highest_NQR_line_MHz": 14.5}, "Ba3": {"Vzz_1e21_V_per_m2": 13.8, "asymmetry": 0.5, "Vzz_axis": "at 89° to its shortest bond (to P)", "isotope": "137Ba", "quadrupole_coupling_size_MHz": 78.7, "highest_NQR_line_MHz": 40.9}, "P": {"Vzz_1e21_V_per_m2": -2.12, "asymmetry": 0.88}}}, "structure": {"cell": {"a": 15.724, "b": 4.178, "c": 11.336, "beta": 121.33}, "sites": [["Ba", "2a", 0, 0, 0], ["Ba", "4i", 0.3389, 0, 0.2488], ["Ba", "4i", 0.3933, 0, 0.6044], ["P", "2c", 0, 0, 0.5]], "relaxed_in": "r²SCAN", "starting_structure": "a calculated one from the Alexandria database"}, "ground_state": {"method": "r²SCAN", "program": "dft", "energy_above_hull_meV_per_atom": 73, "magnetic_order": "antiferromagnetic"}, "notes_on_the_results": {"notes": ["At P, a coarser mesh of k-points may change the gradient by up to a quarter, or by 0.04 × 10²¹ V/m² where it is small.", "Where the asymmetry is near 1, Vzz's sign and axis say little.", "The remaining notes are on the crystal's structure and ground state.", "Only some starts reach its moments, and DFT often gives such a metal moments that the real one lacks, so this one's may not be real.", "Against the structure on which the magnetic orders were first compared, the lowest one's relaxation strains the crystal by up to 1.9% and shifts atoms by up to 0.05 Å."]}, "run_times": {"this_property": ["r²SCAN single point with electric field gradients, 2 runs (12 atoms, spin-polarised): 12 min (150 k-points) and 23 min (405 k-points) on 16 vCPUs (Intel Xeon)."]}}